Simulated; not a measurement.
{"series": "Loss of CO from MCp(CO)(PH3) as a neutral molecule, in the gas", "what_changes": "the central atom, M", "about": "These values are gathered from the members' own records, and the series may have further members that aren't given here. A pair of members is compared in the methods that have both. The methods disagree on it if two put it in opposite orders, each by more than any stated margin, and it's otherwise too close to tell if one is within that margin. Signs are counted likewise. A percentage is null where the mean size is within the margin. Agreement between methods doesn't show that they're right.", "quantities": [{"quantity": "the reaction's enthalpy at 298 K, in kJ/mol", "methods_and_checks": ["Single points, in Gaussian bases, on PBE0-D3(BJ) structures, with shared vibrational and spin–orbit terms. CCSD(T) is in a triple-zeta basis, with MP2's correction to quadruple zeta. A member may never have been made. The check that follows covers only the members that are marked as within it. On 25 measured binding enthalpies of neutral ligands (mostly CO on transition metals, and amines and ethers on group 13), ωB97M-V is off by a mean of 13 kJ/mol (12%), and misses the marks that were set beforehand."], "members": [{"member": "CoCp(CO)(PH3)", "note": "It's within the check. ωB97M-V's reaction energy is 74 kJ/mol below CCSD(T)'s 189 (both electronic), so the main value is unsure. CCSD(T) is unsure for CoCp(CO)(PH3), whose T1 diagnostic is 0.045. Its own record has more doubts.", "ωB97M-V": 104.6, "PBE0-D3(BJ)": 132.0, "r²SCAN-D4": 195.3, "ωB97M(2)": 305.9, "CCSD(T)": 178.6}, {"member": "RhCp(CO)(PH3)", "note": "ωB97M-V's reaction energy is 26 kJ/mol below CCSD(T)'s 253 (both electronic), so the main value is unsure. Its own record has more doubts.", "ωB97M-V": 217.4, "PBE0-D3(BJ)": 245.2, "r²SCAN-D4": 260.8, "ωB97M(2)": 255.4, "CCSD(T)": 243.2}, {"member": "IrCp(CO)(PH3)", "note": "By the learned potential, IrCp(PH3) has a rearranged form, with 1 P–H bond broken, that is about 141 kJ/mol lower. The values are for the intact form.", "ωB97M-V": 276.9, "PBE0-D3(BJ)": 307.8, "r²SCAN-D4": 311.1, "ωB97M(2)": 305.2, "CCSD(T)": 291.8}], "agreement": {"margin": 4.0, "all methods": {"on_each_member's_sign": {"agree": 3, "disagree": 0}, "on_each_pair's_order": {"agree": 1, "disagree": 1, "too_close_to_tell": 1}}, "PBE0-D3(BJ) against ωB97M-V": {"on_each_member's_sign": {"agree": 3, "disagree": 0}, "on_each_pair's_order": {"agree": 3, "disagree": 0}, "mean_difference": 28.7, "mean_absolute_difference_as_percent_of_the_mean_size": 14.4, "mean_absolute_difference_in_changes_between_members_as_percent_of_their_mean_size": 2.0}, "r²SCAN-D4 against ωB97M-V": {"on_each_member's_sign": {"agree": 3, "disagree": 0}, "on_each_pair's_order": {"agree": 3, "disagree": 0}, "mean_difference": 56.1, "mean_absolute_difference_as_percent_of_the_mean_size": 28.1, "mean_absolute_difference_in_changes_between_members_as_percent_of_their_mean_size": 32.8}, "ωB97M(2) against ωB97M-V": {"on_each_member's_sign": {"agree": 3, "disagree": 0}, "on_each_pair's_order": {"agree": 1, "disagree": 1, "too_close_to_tell": 1}, "mean_difference": 89.2, "mean_absolute_difference_as_percent_of_the_mean_size": 44.7, "mean_absolute_difference_in_changes_between_members_as_percent_of_their_mean_size": 100.4}, "CCSD(T) against ωB97M-V": {"on_each_member's_sign": {"agree": 3, "disagree": 0}, "on_each_pair's_order": {"agree": 3, "disagree": 0}, "mean_difference": 38.2, "mean_absolute_difference_as_percent_of_the_mean_size": 19.2, "mean_absolute_difference_in_changes_between_members_as_percent_of_their_mean_size": 34.3}}}, {"quantity": "the length of the bond that breaks, in Å", "methods_and_checks": ["Relaxed in PBE0-D3(BJ), in the DFT code. On 33 measured gas-phase bond lengths, PBE0-D3(BJ) is off by a mean of 0.009 Å (0.5%), and passes the marks that were set beforehand."], "members": [{"member": "CoCp(CO)(PH3)", "PBE0-D3(BJ)": 1.707}, {"member": "RhCp(CO)(PH3)", "PBE0-D3(BJ)": 1.823}, {"member": "IrCp(CO)(PH3)", "PBE0-D3(BJ)": 1.823}]}]}